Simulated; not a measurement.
{"formula": "CaZn2Sb2", "space_group": "P-3m1", "property": "point defect", "of": {"defect": "interstitial Zn"}, "method": {"name": "r²SCAN+rVV10 supercell at one k-point, searched from several starting structures in PBEsol, corrected for its size, and set against HSE06's band edges", "program": "VASP 6.6.1, with our DFT code for the band edges and the permittivity, and pydefect 0.10.1 for the correction"}, "notes": ["Charges from +2 to 0 were calculated, in a supercell of 50 atoms whose images lie 10.7 Å apart. There, at one mean-value k-point, away from Γ, VASP relaxed seven defect structures with PBEsol, and then, with r²SCAN+rVV10, the best at each charge that the defect held. A relaxation stops, often at its first step in the second functional, once it is predicted to gain under 4 meV more in the first or 8 meV in the second, and that gain is counted. One that runs out of steps may have up to 50 meV left. The size correction (after Kumagai and Oba) uses a static permittivity of 19 to 22 by axis, from our DFT code's perturbation theory with r²SCAN. That functional gives this crystal a direct gap of only 0.16 eV, so the permittivity is a rough one, from a coarse k-mesh that avoids the points of high symmetry.", "Only its likeliest places were calculated, so a lower one may have been missed. Only the nearest neighbours are listed, so longer bonds may be left out.", "The remaining notes are on the crystal's structure and ground state.", "With spin–orbit coupling a gap in r²SCAN+rVV10 is usually too narrow, so it needn't be nearer the real one than the gap without."], "caution": "Some of these results are doubtful; see the notes after them.", "values": {"host_band_gap_eV": 0.5, "stable_charges": [0], "further_charges_may_be_stable": true, "transition_levels": [], "formation_energy_with_fermi_level_at_valence_band_top_eV": {"+2": 1.54, "0": 1.33}, "formation_energy_with_fermi_level_in_mid_gap_eV": 1.33, "growth_for_these_energies": {"favours_the_defect": "most", "chemical_potentials_from_elements_at_0_K_eV": {"Zn": -0.01}, "in_equilibrium_with": ["solid Ca₄Zn₅₁ from the Materials Project", "solid ZnSb from the Materials Project"]}, "opposite_growth": {"chemical_potentials_from_elements_at_0_K_eV": {"Zn": -0.23}, "in_equilibrium_with": ["elemental Sb", "solid Ca₁₁Zn₆Sb₁₂ (structure by analogy)"], "adds_to_formation_energy_eV": 0.22}}, "structure": {"cell": {"a": 4.42, "c": 7.413}, "sites": [["Ca", "1a", 0, 0, 0], ["Zn", "2d", "1/3", "2/3", 0.3684], ["Sb", "2d", "1/3", "2/3", 0.7422]], "relaxed_in": "r²SCAN+rVV10", "starting_structure": "a measured one from the Crystallography Open Database"}, "ground_state": {"method": "r²SCAN+rVV10", "program": "our DFT code", "energy_above_hull_meV_per_atom": 0, "magnetic_order": "none"}, "notes_on_the_results": {"notes": ["Aligned by the mean electrostatic potential, HSE06's valence-band top lies 0.13 eV below r²SCAN+rVV10's, and its conduction-band bottom 0.24 eV above r²SCAN+rVV10's, whose gap is 0.14 eV with the supercell's settings. Spin–orbit coupling is left out, and may narrow that gap by up to a few tenths of an eV. Unless it is said below, a deep level stays put while those edges move, so its depth changes by that edge's shift.", "The defect is neutral at every Fermi level, with no level in the gap. No positive state was found to be stable in the gap (though the crossing (+2/0) lies only 0.10 eV inside the valence band).", "At a charge of 0, it has 6 Zn at 2.77 to 2.86 Å, 6 Sb at 3.11 to 3.15 Å and 2 Ca at 3.58 Å.", "At a charge of +2 it or the atoms near it can rearrange, but the best such structure that was found misses being stable by 0.21 eV where it comes nearest: it has 1 Zn at 2.48 Å, 4 Sb at 2.66 to 2.74 Å and 3 Ca at 2.94 to 2.99 Å.", "From its element at 0 K, whatever else that would form, it costs 0.01 eV less.", "No run was made at a negative charge, since the search stops where PBEsol shows no level of the defect's own for more electrons, so such a state isn't ruled out.", "The remaining notes are on the crystal's structure and ground state.", "In r²SCAN+rVV10, a gap as narrow as this crystal's is often half the real one, or less."], "on_the_method": {"known_error": "This sort of defect wasn't checked systematically, but donors' levels deeper than 0.1 eV were 0.4 eV from measured ones on average, and anion vacancies' 0.6 eV; formation energies were 0.5 eV off for Schottky and Frenkel pairs, nearly all in halides, and a like calculation of neutral oxygen vacancies was 0.8 eV off."}}, "run_times": {"this_property": ["Our DFT code, r²SCAN single point, 2 runs (5 atoms): 6 s (75 k-points) and 7 s (375 k-points) on 4 vCPUs (AMD EPYC).", "Our DFT code, r²SCAN single point with band energies, 3 runs (5 atoms, 240 k-points): from 7 s (bands at 3 k-points) to 18 s (bands at 139 k-points) on 4 vCPUs, summing to 33 s.", "Our DFT code, HSE06 single point (5 atoms, 144 k-points): 20 s on 16 vCPUs (AMD EPYC).", "Our DFT code, HSE06 single point with band energies (5 atoms, 144 k-points, bands at 4 k-points): 43 s on 16 vCPUs (AMD EPYC).", "Our DFT code, r²SCAN single point with band energies (5 atoms, 196 k-points, bands at 4 k-points): 7 s on 4 vCPUs (AMD EPYC).", "Our DFT code, r²SCAN DFPT permittivity and Born charges with their ground state (5 atoms, 75 k-points): 2.3 min on 4 vCPUs (AMD EPYC).", "Our DFT code, r²SCAN DFPT Γ-point phonons with their ground state (5 atoms, 75 k-points): 4.5 min on 4 vCPUs (AMD EPYC).", "pydefect, finite-size charge corrections, 6 runs: 1 to 2 s each on 4 vCPUs (AMD EPYC), summing to 11 s.", "Its runs, timed or not, include those on the perfect crystal, and any on an element, but not those behind its hull of competing phases."]}}